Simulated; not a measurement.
{"formula": "InTaO4", "space_group": "P2/c", "property": "core-level shift in X-ray photoemission", "of": {"line": "In 3d", "reference": "indium, in space group 139"}, "method": {"name": "r²SCAN without spin–orbit coupling, with a core electron taken out of one atom in a supercell of 48 atoms, and the valence electrons relaxed (ΔSCF). Our own script subtracts the reference crystal's result", "program": "VASP 6.6.1, with our DFT code and pydefect 0.10.1 for a charged supercell's images", "known_error": "In our tests on 16 lines of oxides with a gap, 11 shifts were 0.4 to 1.5 eV above the measured ones, by 1.1 on average, and the others, which were Ti's and those of the narrow-gap Bi₂O₂Se, were up to 0.8 below them."}, "notes": ["The hole leaves the supercell charged. The screening part includes a correction of +0.55 eV for its periodic images, with the electrons' permittivity of 4.3 to 4.7 that our DFT code gives in r²SCAN.", "Counted from the valence band's top, as the known error's measurements of such crystals are too, a shift tells as much of that top as of the atom's charge. Counted from the Fermi level, as most spectra are, the line would lie higher by up to that top's real distance from the conduction band. The top is r²SCAN's, whose error differs between kinds of state, so a small shift between two crystals with unlike tops may be the functional's.", "A positive shift is a higher binding energy than the reference's. The initial-state part is from the level's depth in the ground state, and the screening part is positive where the hole is screened less well than in the reference. Satellites, vibrations and surfaces are left out.", "The level's depth is from the crystal's own cell, and the screening part from two runs of the supercell with the same settings, with the hole and without. There the hole's atom is a species of its own, and the others may have softer PAW files.", "The reference was calculated at its measured structure.", "The remaining notes are on the crystal's structure and ground state.", "In a wide-gap oxide of Ti, V, Nb, Ta, Mo or W, the gap in r²SCAN is typically 0 to 15% below the measured edge of absorption, by our tests."], "structure": {"cell": {"a": 4.842, "b": 5.799, "c": 5.168, "beta": 91.31}, "sites": [["In", "2e", 0, 0.1771, 0.25], ["Ta", "2f", 0.5, 0.6732, 0.25], ["O", "4g", 0.2404, 0.1202, 0.5993], ["O", "4g", 0.2856, 0.397, 0.0633]], "relaxed_in": "r²SCAN", "starting_structure": "a measured one from the Crystallography Open Database"}, "values": {"binding_energy_from_the_valence_band_top_eV": 442.37, "binding_energy_shift_eV": -1.53, "initial_state_part_eV": -3.22, "screening_part_eV": 1.69, "counted_from": "the valence band's top", "reference_counted_from": "the Fermi level"}, "ground_state": {"method": "r²SCAN", "program": "our DFT code", "energy_above_hull_meV_per_atom": 0, "magnetic_order": "none"}, "run_times": {"this_property": ["Our DFT code, r²SCAN DFPT permittivity and Born charges with their ground state (12 atoms, 72 k-points, further k-points of its own for the field's response): 11 s on 16 vCPUs (Intel Xeon).", "pydefect, image-charge correction: 2 s on 4 vCPUs (Intel Xeon).", "Its runs, timed or not, include those on its reference."]}}